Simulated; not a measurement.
{"formula": "V2GeC", "space_group": "P6_3/mmc", "property": "the optical frequencies, with the atoms that move in each", "method": {"name": "lattice dynamics at Γ, starting from the crystal as relaxed in revTPSS", "program": "VASP 6.6.1", "run_in": "revTPSS", "as_run": ["VASP calculated the vibrations at Γ from displacements in revTPSS, for the relaxed crystal."], "in_general": "The harmonic frequencies at the zone centre of the primitive cell are calculated in the ground state's own method and magnetic order, for a metal or an insulator. They leave out the longitudinal shift, anharmonicity and the rest of the zone, so they can't show that a crystal is stable. Against 15 or more crystals' measurements, r²SCAN's and HSE06's highest frequency was typically 2 or 3% off, more if soft. Our DFT code gives the force constants, or VASP the forces on displaced atoms, from which our own scripts take them. The scripts impose the crystal's symmetry and the acoustic sum rule, and find the modes."}, "notes": ["VASP calculated the vibrations at Γ from displacements in revTPSS, for the relaxed crystal."], "structure": {"cell": {"a": 2.977, "c": 12.09}, "sites": [["V", "4f", "1/3", "2/3", 0.5888], ["Ge", "2c", "1/3", "2/3", 0.25], ["C", "2a", 0, 0, 0]], "relaxed_in": "revTPSS", "starting_structure": "a calculated one from the Materials Project"}, "values": {"lowest_optical_vibration_at_Γ_in_cm⁻¹": 120, "highest_vibration_at_Γ_without_the_longitudinal_shift_in_cm⁻¹": 697}, "notes_on_the_results": {"notes": ["Optical vibrations at Γ in cm⁻¹, each with the element that has the largest share of its kinetic energy: 120 (×2, 96% Ge), 125 (×2, 90% V), 164 (×2, 61% Ge), 167 (91% V), 197 (87% Ge), 268 (×2, 96% V), 272 (×2, 100% V), 292 (61% Ge), 327 (100% V), 362 (87% V), 651 (91% C), 651 (90% C), 693 (×2, 90% C), 697 (×2, 90% C).", "Each element's frequency in cm⁻¹, if one of its atoms moved in every primitive cell, all in step, with the other atoms held, as a root mean square over sites and directions: V 272, Ge 168 and C 648. That leaves out the forces between an atom and its own copies, the nearest 3.0 Å away, so an atom that moved alone could be far faster. The root mean square of all the frequencies at Γ, with the three acoustic ones as zero, is 386 cm⁻¹."]}, "run_times": {"this_calculation": ["VASP, revTPSS forces in one displaced cell for Γ phonons, 5 runs (8 atoms, 1,156 k-points): 5.3 to 14 min each on 16 vCPUs (AMD EPYC), summing to 55 min."]}}